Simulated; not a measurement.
{"formula": "ZnS", "space_group": "P6_3mc", "property": "point defect", "of": {"defect": "Cu on Zn's site", "site": ["Zn", "2b", "1/3", "2/3", 0.8332]}, "method": {"name": "r²SCAN supercell at one k-point, searched from several starting structures in PBEsol, corrected for its size, and set against HSE06's band edges, with the energies of the states that are stable or nearly so from a larger supercell of 192 atoms", "program": "VASP 6.6.1, with our DFT code for the band edges and the permittivity, and pydefect 0.10.1 for the correction", "known_error": "Twenty-nine levels of Ti to Cu, nearly all in tetrahedral semiconductors, were 0.2 eV from measured ones on average, but both in gaps of over 3.5 eV were 0.8 too high; formation energies were 0.5 eV off for Schottky and Frenkel pairs, nearly all in halides, and a like calculation of neutral oxygen vacancies was 0.8 eV off; those tests had no larger supercell."}, "notes": ["Each charge's spin was chosen at a k-point that splits degenerate levels, and in PBEsol unless another came close there, so a higher one may be the true one. Only the nearest neighbours are listed, so longer bonds may be left out. An element's sites are numbered in the order in which the structure lists them. HSE06 often makes so wide a gap too narrow, by a few tenths of an eV or, in the widest, by over 2 eV, so levels may lie further from one edge or both than is given, and one just inside the true gap may be missed. The edges' error also passes into the formation energies of charged states, and of those with a shallow or localised carrier.", "The remaining notes are on the crystal's structure and ground state.", "The gap in r²SCAN is typically 20 to 30% too narrow, by our tests."], "caution": "Some of these results are doubtful; see the notes after them.", "structure": {"cell": {"a": 3.81, "c": 18.689}, "sites": [["Zn", "2a", 0, 0, 0], ["Zn", "2b", "1/3", "2/3", 0.1668], ["Zn", "2b", "1/3", "2/3", 0.8332], ["S", "2a", 0, 0, 0.1251], ["S", "2b", "1/3", "2/3", 0.2916], ["S", "2b", "1/3", "2/3", 0.9581]], "relaxed_in": "r²SCAN", "starting_structure": "a calculated one from the Materials Project"}, "values": {"host_band_gap_eV": 3.39, "stable_charges": [0, -1], "further_charges_may_be_stable": true, "transition_levels": [{"charges": "0/-1", "above_valence_band_eV": 1.16, "below_conduction_band_eV": 2.23}], "formation_energy_with_fermi_level_at_valence_band_top_eV": {"0": 0.57, "-1": 1.73}, "formation_energy_with_fermi_level_in_mid_gap_eV": 0.04, "growth_for_these_energies": {"favours_the_defect": "most", "chemical_potentials_from_elements_at_0_K_eV": {"Cu": -0.2, "Zn": -1.59}, "in_equilibrium_with": ["solid CuS from the Materials Project"]}, "unpaired_electrons": {"0": 1, "-1": 0}, "capture_of_a_carrier": {"charge_before": 0, "captures": "electron", "zero_phonon_line_eV": 2.23, "relaxation_energy_eV": 0.23, "mean_phonon_energy_meV": 32, "huang_rhys_factor": 7.2, "classical_barrier_to_nonradiative_capture_eV": 4.31, "emission_peak_if_radiative_eV": 2.0, "emission_width_at_300_K_eV": 0.27}}, "measured": ["Measured on ZnS (phase not stated): defect level above the valence band 1.3 eV (for Cu, acceptor, approximate).", "Measured on ZnS (zinc blende, F-43m): defect level above the valence band 1.2 eV (for Cu, acceptor).", "Measured on ZnS (phase not stated): defect level above the valence band 1250 meV (for Cu, acceptor)."], "ground_state": {"method": "r²SCAN", "program": "our DFT code", "energy_above_hull_meV_per_atom": 0, "magnetic_order": "none"}, "notes_on_the_results": {"notes": ["Charges from +3 to −3 were calculated, in a supercell of 84 atoms whose images lie 10.1 Å apart. There, at one mean-value k-point, away from Γ, VASP relaxed 81 defect structures with PBEsol, and then, with r²SCAN, the best at each charge that the defect held. A relaxation stops, often at its first step in the second functional, once it is predicted to gain under 4 meV more in the first or 8 meV in the second, and that gain is counted. One that runs out of steps may have up to 50 meV left. The size correction (after Kumagai and Oba) uses a static permittivity of 8.4 to 8.6 by axis. Each of three sites of Zn had its own search through the charges. The numbers here are for the site Zn3, on which the defect costs least in r²SCAN, to within 0.05 eV, at a charge of 0.", "Aligned by the mean electrostatic potential, HSE06's valence-band top lies 0.46 eV below r²SCAN's, and its conduction-band bottom 0.20 eV above r²SCAN's, whose gap is 2.73 eV with the supercell's settings. Unless it is said below, a deep level stays put while those edges move, so its depth changes by that edge's shift.", "With r²SCAN, VASP also relaxed the states that are stable or nearly so in a larger supercell, of 192 atoms whose images lie 15.2 Å apart, and corrected them likewise. That changed their energies by −0.02 eV at +1, +0.02 eV at 0 and −0.02 eV at −1. The results include those changes, while the structures, the relaxation that follows a capture and any other state's energy are the first cell's. Counting from the valence-band top, the first cell alone gave (+1/0) at 0.33 eV; (0/−1) at 1.20 eV. Not all of that is settled.", "It isn't clear whether one of its orbitals shifts with a band edge from r²SCAN to HSE06, which leaves its donor level (between 3.03 and 3.39 eV below the conduction-band bottom) unsettled.", "At a charge of −1, it has 4 S at 2.30 Å, where Zn had 4 S at 2.33 Å. At a charge of 0, with one unpaired electron and 46% of the atoms' spin on one Cu, it has 4 S at 2.28 to 2.31 Å, where Zn had 4 S at 2.33 Å. At a charge of +1, with two unpaired electrons, it has 4 S at 2.29 Å, where Zn had 4 S at 2.33 Å.", "At a charge of 0 the defect can capture an electron from the conduction-band bottom, which frees 2.23 eV. The atoms then move, by 1.6 amu^½ Å in mass-weighted distance, and give 0.23 eV to phonons, so the emission peaks at 2.00 eV. Of that relaxation, 0.09 eV is the correction for the cell's size, mostly for the ions' polarisation beyond it. The motion and its forces are only those within the cell. By the forces that set off that motion, the phonons' mean energy is 32 meV, and so the Huang–Rhys factor is 7.2. That makes the band 0.20 eV wide at half its height in the cold, and 0.27 eV at 300 K. The two states' parabolas cross 4.3 eV up, which is the classical barrier to capture without light. Any error in HSE06's gap passes into these energies. Stiff modes rule the phonons' mean energy, so the Huang–Rhys factor is a lower bound. This isn't the light of a transition within Cu's own d or f shells, which wasn't calculated. In our tests in GaN, this method's emission peaks were 0.15 to 0.9 eV too low.", "Where Cu has a partly filled d or f shell, its levels are less sure, since r²SCAN misplaces such a shell. The spin isn't settled, since in the first supercell, with no unpaired electrons the charge of +1 lies only about 0.11 eV higher than with two.", "The levels on the other sites are only for information, and are from r²SCAN's energies in the first supercell, counted from HSE06's valence-band top. On Zn1 it costs 0.01 eV more in mid-gap, and has (+1/0) at 0.22 eV; (0/−1) at 1.21 eV. On Zn2 it costs 0.02 eV more in mid-gap, and has (+1/0) at 0.33 eV; (0/−1) at 1.22 eV, though not all of that is settled.", "The energy at a charge of +1 turns on whether one of its orbitals shifts with a band edge from r²SCAN to HSE06, so neither that nor its levels are settled. Whether a charge more positive than 0 is stable isn't known, since that turns on an energy that this method can't give.", "These numbers aren't settled, and are only for information. With the Fermi level at the valence-band top, the formation energy came out at 0.21 eV at a charge of +1. Counted from the valence-band top, the runs put the level (+1/0) at 0.37 eV.", "With the Fermi level less than 1.66 eV below the conduction-band bottom its energy is below zero, so it would form until it had pushed the Fermi level back.", "Another form of this crystal is 1 meV per atom lower, so this one may be unstable to a distortion that this supercell can't hold."]}, "run_times": {"this_property": ["Our DFT code, r²SCAN single point (12 atoms, 72 k-points): 22 s on 4 vCPUs (Intel Xeon).", "Our DFT code, HSE06 single point (12 atoms, 72 k-points): 31 s on 16 vCPUs (AMD EPYC).", "Our DFT code, r²SCAN single point with band energies (12 atoms, 128 k-points, bands at 4 k-points): 31 s on 4 vCPUs (Intel Xeon).", "Our DFT code, r²SCAN DFPT Γ-point phonons, permittivity and Born charges with their ground state (12 atoms, 98 k-points, further k-points of its own for the field's response): 44 s on 16 vCPUs (AMD EPYC).", "pydefect, finite-size charge corrections, 90 runs: 2 to 4 s each on 4 vCPUs, summing to 3.5 min.", "Its runs, timed or not, include those on the perfect crystal, and any on an element, but not those behind its hull of competing phases."]}}